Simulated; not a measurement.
{"formula": "LaNi2SbP", "space_group": "P4/nmm", "property": "Mössbauer parameters", "of": {"nucleus": "121Sb"}, "method": {"name": "r²SCAN", "program": "dft", "known_error": "In our tests its isomer shifts missed 16 measured ones by 0.5 mm/s on average, and its quadrupole couplings missed 83 measured ones of various elements, three of them Sb's, by 10% in the median."}, "notes": ["The parameters are for atoms at rest. Velocities are for the γ ray of 37.13 keV. The coupling is eQVzz, for the ground level's tabulated quadrupole moment Q of −543 mb (Stone, IAEA, INDC(NDS)-0833, 2021).", "The isomer shift is against InSb, from the density at the nucleus by a straight line that is fitted to the measured shifts of 16 sites. In our tests that line put InSb itself at +0.47 mm/s, and not at zero. How well it ranks similar crystals hasn't been tested.", "Spin–orbit coupling is left out, which can move the gradients at and beside Sb. In our tests it moved some heavy elements' by next to nothing, and Bi's in Bi₂Se₃ by over half."], "structure": {"origin_choice": 2, "cell": {"a": 4.309, "c": 9.664}, "sites": [["La", "2c", 0.25, 0.25, 0.2698], ["Ni", "2a", 0.75, 0.25, 0], ["Ni", "2c", 0.25, 0.25, 0.5904], ["Sb", "2c", 0.25, 0.25, 0.8642], ["P", "2b", 0.75, 0.25, 0.5]], "relaxed_in": "r²SCAN", "starting_structure": "a calculated one, made by putting other elements into a structure from the Materials Project or the Crystallography Open Database and relaxing it with the learned potential PET-OMat"}, "values": {"sites": {"Sb": {"isomer_shift_mm_per_s": 2.09, "quadrupole_coupling_mm_per_s": -2.53, "Vzz_1e21_V_per_m2": 5.76, "asymmetry": 0, "Vzz_axis": "along c (towards a neighbouring Ni)"}}}, "ground_state": {"method": "r²SCAN", "program": "dft", "energy_above_hull_meV_per_atom": 53, "magnetic_order": "none"}, "notes_on_the_results": {"notes": ["By Löwdin's projections, Sb's valence shell holds 1.54 s and 3.76 p electrons, of which the p orbital along the axis of Vzz holds 1.24 electrons, and the two across it 1.26 each on average. These counts move charge from anions to cations, so they compare only between sites with like neighbours, and to about 0.03 electron. In our tests an imbalance of under 0.2 electron followed the gradient poorly. In a few test crystals an s electron was worth about −19 mm/s of shift, and a p electron +1."]}, "run_times": {"this_property": ["r²SCAN single point with electric field gradients (10 atoms, 2,250 k-points): 22 s on 16 vCPUs (AMD EPYC).", "r²SCAN single point with electric field gradients (10 atoms, 1,024 k-points): 36 s on 4 vCPUs (AMD EPYC).", "r²SCAN single point (10 atoms, 486 k-points): 28 s on 4 vCPUs (AMD EPYC).", "Together these used 10 vCPU-minutes."]}}